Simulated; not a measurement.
{"formula": "InPS4", "space_group": "P2_1/c", "property": "band gap under pressure", "method": {"name": "r²SCAN+rVV10, from cells of slightly less and more volume with the shape and atoms relaxed, at 0 K", "program": "dft", "known_error": "In our tests of r²SCAN on nine mostly stiff crystals without moments, the gap's dE/d ln V was on average 1.0 eV from the measured one and its dE/dP 7 meV per GPa, though a soft crystal's error per GPa can be many times that."}, "notes": ["Its molecules, chains or layers are only weakly bound to one another, so the modulus, and any slope per GPa, is rough.", "The remaining notes are on the crystal's structure and ground state.", "The gap in r²SCAN+rVV10 is typically 20 to 30% too narrow, by our tests."], "caution": "Some of these results are doubtful; see the notes after them.", "structure": {"cell": {"a": 8.393, "b": 8.218, "c": 11.914, "beta": 134.8}, "sites": [["In", "4e", 0.1212, 0.0238, 0.3812], ["P", "4e", 0.1554, 0.2574, 0.6495], ["S", "4e", 0.1827, 0.7597, 0.982], ["S", "4e", 0.2351, 0.2146, 0.0224], ["S", "4e", 0.2814, 0.0446, 0.7764], ["S", "4e", 0.3035, 0.034, 0.2848]], "relaxed_in": "r²SCAN+rVV10", "starting_structure": "a guess, made by putting other elements into another crystal's structure, and relaxing or resizing it with learned potentials"}, "values": {"gap_slope_with_pressure_meV_per_GPa": -29.2, "gap_slope_with_log_volume_eV": 0.45, "least_direct_gap_slope_with_log_volume_eV": 0.45, "hydrostatic_bulk_modulus_GPa": 15.6}, "ground_state": {"method": "r²SCAN+rVV10", "program": "dft", "energy_above_hull_meV_per_atom": 24, "band_gap_eV": 2.16, "magnetic_order": "none"}, "notes_on_the_results": {"notes": ["With 2% less and more volume (steps of 0.02 in ln V), and the shape and atoms relaxed, the pressure changes by +0.33 and −0.29 GPa, which is a bulk modulus of 15.6 GPa. Each 1% of volume changes a by 0.36%, b by 0.22% and c by 0.35%, and the angles too.", "The r²SCAN+rVV10 gap changes by −8 meV when squeezed and by +10 meV when stretched, so dE/d ln V is 0.45 eV and dE/dP is −29.2 meV per GPa.", "The gap stays direct, so the least direct gap has nearly the same slope.", "A slope of under 1 eV in the volume is within the method's error, so even its sign is unsure.", "The remaining notes are on the crystal's structure and ground state.", "Another structure of this formula, a measured one (COD 2106498) in space group I-4, lies 23 meV per atom below the crystal."]}, "run_times": {"this_property": ["r²SCAN+rVV10 relaxation in a fixed cell, 9 runs (24 atoms, 90 k-points): from 14 s (1 step) to 1.8 min (6 steps) on 16 vCPUs (Intel Xeon), summing to 7.1 min.", "r²SCAN+rVV10 single point with band energies, 3 runs (24 atoms, 3×3×3 k-mesh, bands at 45 k-points): 15 to 25 s each on 16 vCPUs (Intel Xeon), summing to 58 s.", "Together these used 2.2 vCPU-hours."]}}